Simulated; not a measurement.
{"subject": "ZnSe with I on 1.56% of the Se sites (3.4×10²⁰ cm⁻³)", "series": ["Dopants on 1.56% of the Se sites of ZnSe (3.4×10²⁰ cm⁻³)", "I on Se in ZnSe"], "host": {"name": "ZnSe", "space_group": "F-43m", "conventional_vectors_ang": {"a": [5.667, 0.0, 0.0], "b": [0.0, 5.667, 0.0], "c": [0.0, 0.0, 5.667]}, "about": "Its lattice was relaxed beforehand in our DFT code, with r²SCAN.", "conduction_edge_at": "Γ", "valence_edge_at": "Γ"}, "cell": {"about": "One neutral dopant in a periodic cell with the undoped lattice, so the dopants form an ordered array, all of them substitutional, with no pairs, clusters or compensating defects. It doesn't show whether so much can be dissolved, or how much of it would be active in a real sample. In particular, one neutral dopant can't form a negative DX centre by taking another's electron.", "formula": "Zn64Se63I", "nearest_dopants_apart_ang": 16.0, "vectors_ang": [[0.0, 11.333, 11.333], [11.333, 0.0, 11.333], [11.333, 11.333, 0.0]]}, "structure": {"method": "r²SCAN in VASP 6.6.1 (our patched build), on a k-mesh of 3×3×3, through Γ, with our own optimiser. PBEsol first relaxed 6 starts with no symmetry in a cell of 64 atoms: the dopant on its site, with its neighbours moved out or in, with a bond broken in either of two ways, and shaken. r²SCAN then relaxed the lowest few there, each with the symmetry that it nearly had, and the best once more with no symmetry and a bond stretched. The lowest, and up to three others that might be lower at this concentration, were then relaxed in this cell. A form with less symmetry is taken only if it's lower by about 0.03 eV. In r²SCAN, a dopant whose valence differs from the replaced atom's began with a moment, and unless one is given lost it, or was lower without it. A hybrid's own relaxation, which wasn't run, might trap a carrier that this leaves free.", "site": "Se site, beside 4 Zn", "point_group": "-43m", "keeps_the_site's_symmetry": true, "dopant's_move_ang": 0.0, "bonds_ang": ["Zn 2.784", "Zn 2.784", "Zn 2.784", "Zn 2.784"], "the_replaced_atom's_bonds_ang": ["Zn 2.454", "Zn 2.454", "Zn 2.454", "Zn 2.454"], "atoms_near_the_dopant_ang": ["I 0.000 0.000 0.000", "Zn 1.607 1.607 -1.607", "Zn -1.607 -1.607 -1.607", "Zn 1.607 -1.607 1.607", "Zn -1.607 1.607 1.607", "Se 2.863 2.863 0.016", "Se -2.863 -2.863 0.016", "Se 2.863 0.016 2.863", "Se -0.016 -2.863 2.863", "Se -2.863 0.016 -2.863", "Se -0.016 2.863 -2.863", "Se 0.016 2.863 2.863", "Se -2.863 -0.016 2.863", "Se -2.863 2.863 -0.016", "Se 0.016 -2.863 -2.863", "Se 2.863 -0.016 -2.863", "Se 2.863 -2.863 -0.016"]}, "lattice_strain": {"method": "r²SCAN in VASP 6.6.1 (our patched build): the doped cell's stress, less the undoped cell's and corrected for the plane waves' cutoff and the forces left on its atoms, over the host's stiffness. This is the strain that would free the cell, to first order, averaged over the dopant's orientations. It includes the free carriers' own effect. The bands below are at the undoped lattice, and the gap's further change is the undoped host's under this strain, in r²SCAN.", "known_error": "Against measured lattices, for 17 dopants in Si, Ge, diamond, GaAs, GaSb and two oxides, the median error in the strain over the dopants' density was 0.25 Å³, or 9%, with every sign right, which passed our check. In those oxides, Nb's in SrTiO₃ was 1% too large, and Sn's in In₂O₃ 37% too small. It has no layered host.", "mean_linear_strain_percent": 0.315, "linear_strain_over_the_dopants'_density_ang3": 9.16, "gap's_further_change_eV": -0.041}, "bands": {"method": "Each method is a self-consistent run in VASP 6.6.1 (our patched build) on the structure above, with a Gaussian smearing of 0.08 eV and no spin–orbit coupling. Our own script unfolds its orbitals by projecting them on the host's Bloch states. A doped cell's band edge is where most of the weight of the host's edge state has gone, so the dopant's own states may lie in the gap beyond it. Where the dopant splits degenerate states, an edge or valley is the mean of those that fold onto one k-point of the cell. Changes are from the same cell with no dopant, and an edge's own shift is against the mean potential at the cores of the host's atoms beyond the dopant's neighbours. A share on an atom is that of the weight within all the atoms' spheres. Carriers count as free where over half of their orbital (or 35%, if that gives a whole number of them) lies on the host's few states nearest the edge, or nearly all on its nearest dozen, and the edge itself holds some. Two filled orbitals that share one such state evenly count as one. The plane waves reach 430 eV, with the PAW files I_GW, Se_GW and Zn_GW. The undoped host's Fermi surface for that many carriers comes from fine k-meshes of its primitive cell, in the same method, at 0 K, and gives the rigid bands' values. The unfolded band's shift and slope at one pair of k-points then give the values with the dopant, and those with the same carriers in a uniform background in its place. Those points lie away from the array's Bragg planes, on HSE06's surface for the nearest of 0.5, 1, 2 or 3 carriers in the cell. An ordered array also slows an orbital just by mixing in the host's states that it folds nearby, as a random alloy wouldn't. So the slope is divided by that which the same mixture of up to 14 of the nearest would have in the rigid bands. The Fermi level and the edges keep the array's repulsion between those states, except among nearly level ones, whose mean is taken. The optical mass is ne²/ε₀ωp², with ωp unscreened, so a measured plasma edge lies lower by about √ε∞. It has no enhancement by phonons. None of these functionals has the carriers' dynamical screening, which narrows a real doped crystal's gap, and only the hybrid has part of their exchange. The absorption edge is the lowest vertical transition that the carriers don't block, whether or not it's allowed, with no excitons or band tails. The band that holds no carriers is taken to shift as its edge does. The array folds host states near the conduction edge onto each other, and the dopant's self-consistent potential mixes them. The scattering potential is the root-mean-square matrix element between those that first become nearly level, about 0.94 eV from the edge and 0.48 Å⁻¹ apart, times the cell's volume. Where a second band is nearly level at the same wavevector, the mean includes the element with it too, which may be zero by symmetry. In the Born approximation the rate of scattering between them goes as its square. It isn't a mobility, and says nothing of scattering between other states. It's left out where the dopant mixes them strongly with further levels.", "known_error": "The masses missed our check against measured plasma energies: for 10 pairs of host and dopant, HSE06's median error was 32%, and the meta-GGAs' 19 to 34%. In HSE06, Mo in In₂O₃ got no mass, and counts as a miss. P in Ge was within 1%, Sn in In₂O₃ about 10% too light, C in GaAs 45% too heavy, and Nb in SrTiO₃ 65% too light. Two labs' masses for Al in ZnO themselves differ by a factor of 1.8. The rise of the absorption edge, or of the Fermi level over the valence edge, missed our check: for 10 donors in oxides and GaN, HSE06's was always above the measured one, by a median of 0.24 eV, or 82%, and the meta-GGAs' by 0.23 to 0.29 eV. It had the right order in 39 of the 41 pairs of one lab's samples that differ by over 0.05 eV. The gap's narrowing by carriers missed our check: for Si in β-Ga₂O₃ and Zn in GaAs, HSE06 gave only about 12% of that inferred from measurements, and the meta-GGAs about 5%. In our tests on F in ZnO and Al in Si, a cutoff of 620 eV with finer grids moved the meta-GGAs' change of gap, Fermi level and mass by at most 1%. For Al in 54 atoms of Si, a finer k-mesh moved HSE06's by 3%, 1% and under 1%. The array's shape matters. For 147 dopants in two shapes of cell, scaled to one concentration, r²SCAN's change of gap differed by a median of 0.012 eV (28% of it), and for one in ten by over 0.04 eV, or more than its own size. Between two shapes of cell, for 120 donors and acceptors in r²SCAN, the dopant's effect on the Fermi level differed by a median of 0.006 eV (2% of its depth), and for one in ten by over 0.04 eV (9%). Its effect on the mass differed by under 4% of the mass for nine in ten.", "r²SCAN, a meta-GGA": {"k_mesh": "3×3×3, through Γ", "spin": "It was run without spin.", "outcome": "Each dopant gives 1 free electron to the host's conduction band, or 3.4×10²⁰ cm⁻³.", "undoped_gap_eV": 1.85, "gap_change_eV": 0.005, "conduction_edge": {"shift_eV": -0.015, "weight_kept_percent": 99, "on_the_dopant_percent": 0.5}, "valence_edge": {"shift_eV": -0.02, "weight_kept_percent": 98, "on_the_dopant_percent": 0.5}, "free_electrons": {"with_the_dopant": {"fermi_level_above_the_conduction_edge_eV": 0.871, "fermi_level_above_the_valence_edge_eV": 2.727, "absorption_edge's_rise_eV": 0.936, "optical_mass_in_electron_masses": 0.301, "unscreened_plasma_energy_eV": 1.25}, "undoped_in_a_uniform_background": {"gap_change_eV": -0.008, "fermi_level_above_the_conduction_edge_eV": 0.878, "absorption_edge's_rise_eV": 0.93, "optical_mass_in_electron_masses": 0.299, "unscreened_plasma_energy_eV": 1.26}, "undoped_with_rigid_bands": {"fermi_level_above_the_conduction_edge_eV": 0.876, "absorption_edge's_rise_eV": 0.936, "optical_mass_in_electron_masses": 0.299, "unscreened_plasma_energy_eV": 1.26, "states_at_the_fermi_level_per_eV_cm3": 8.8e+20}, "rigid_bands'_change_with_spin_orbit_coupling": {"fermi_level's_depth_eV": 0.003, "optical_mass_percent": 0}}, "band_at_the_fermi_surface": {"slope_over_the_undoped_band's": 0.99, "with_only_the_seven_nearest_put_down_to_the_array": 0.99, "with_the_array's_own_slowing": 0.99, "weight_kept_percent": 99, "on_the_dopant_percent": 0.7, "mostly_in_its_shell": "p", "on_the_replaced_atom_when_undoped_percent": 0.9}, "scattering_potential_for_electrons_eV_ang3": 26.0}, "TASK, a meta-GGA made for band gaps": {"k_mesh": "3×3×3, through Γ", "spin": "It was run without spin.", "outcome": "Each dopant gives 1 free electron to the host's conduction band, or 3.4×10²⁰ cm⁻³.", "undoped_gap_eV": 2.81, "gap_change_eV": -0.014, "conduction_edge": {"shift_eV": -0.037, "weight_kept_percent": 99, "on_the_dopant_percent": 0.5}, "valence_edge": {"shift_eV": -0.024, "weight_kept_percent": 98, "on_the_dopant_percent": 0.4}, "free_electrons": {"with_the_dopant": {"fermi_level_above_the_conduction_edge_eV": 0.763, "fermi_level_above_the_valence_edge_eV": 3.56, "absorption_edge's_rise_eV": 0.811, "optical_mass_in_electron_masses": 0.321, "unscreened_plasma_energy_eV": 1.21}, "undoped_in_a_uniform_background": {"gap_change_eV": -0.018, "fermi_level_above_the_conduction_edge_eV": 0.77, "absorption_edge's_rise_eV": 0.814, "optical_mass_in_electron_masses": 0.319, "unscreened_plasma_energy_eV": 1.22}, "undoped_with_rigid_bands": {"fermi_level_above_the_conduction_edge_eV": 0.766, "absorption_edge's_rise_eV": 0.828, "optical_mass_in_electron_masses": 0.32, "unscreened_plasma_energy_eV": 1.22, "states_at_the_fermi_level_per_eV_cm3": 9.4e+20}}, "band_at_the_fermi_surface": {"slope_over_the_undoped_band's": 1.0, "with_only_the_seven_nearest_put_down_to_the_array": 0.99, "with_the_array's_own_slowing": 0.99, "weight_kept_percent": 98, "on_the_dopant_percent": 0.6, "mostly_in_its_shell": "s", "on_the_replaced_atom_when_undoped_percent": 0.8}, "scattering_potential_for_electrons_eV_ang3": 40.0}, "LAK, a meta-GGA made for gaps and bonding": {"k_mesh": "3×3×3, through Γ", "spin": "It was run without spin.", "outcome": "Each dopant gives 1 free electron to the host's conduction band, or 3.4×10²⁰ cm⁻³.", "undoped_gap_eV": 2.322, "gap_change_eV": 0.007, "conduction_edge": {"shift_eV": -0.013, "weight_kept_percent": 99, "on_the_dopant_percent": 0.5}, "valence_edge": {"shift_eV": -0.02, "weight_kept_percent": 98, "on_the_dopant_percent": 0.5}, "free_electrons": {"with_the_dopant": {"fermi_level_above_the_conduction_edge_eV": 0.796, "fermi_level_above_the_valence_edge_eV": 3.126, "absorption_edge's_rise_eV": 0.863, "optical_mass_in_electron_masses": 0.313, "unscreened_plasma_energy_eV": 1.23}, "undoped_in_a_uniform_background": {"gap_change_eV": -0.003, "fermi_level_above_the_conduction_edge_eV": 0.803, "absorption_edge's_rise_eV": 0.86, "optical_mass_in_electron_masses": 0.311, "unscreened_plasma_energy_eV": 1.23}, "undoped_with_rigid_bands": {"fermi_level_above_the_conduction_edge_eV": 0.802, "absorption_edge's_rise_eV": 0.862, "optical_mass_in_electron_masses": 0.311, "unscreened_plasma_energy_eV": 1.23, "states_at_the_fermi_level_per_eV_cm3": 9.2e+20}}, "band_at_the_fermi_surface": {"slope_over_the_undoped_band's": 0.99, "with_only_the_seven_nearest_put_down_to_the_array": 0.99, "with_the_array's_own_slowing": 0.99, "weight_kept_percent": 99, "on_the_dopant_percent": 0.7, "mostly_in_its_shell": "s", "on_the_replaced_atom_when_undoped_percent": 0.9}, "scattering_potential_for_electrons_eV_ang3": 35.0}, "no_result": {"HSE06": "It wasn't run in this cell."}, "agreement": "The methods agree on the number of free carriers. At the undoped lattice the gap changes by no more than 0.01 eV in r²SCAN and LAK, and narrows in TASK. Against the rigid bands', the optical mass changes by no more than 8% in r²SCAN, TASK and LAK."}, "run_times": ["PBEsol relaxation of a doped cell in VASP, 6 runs (64 atoms): 405 to 924 s each on 8 vCPUs (AMD EPYC).", "r²SCAN relaxation of a doped cell in VASP, 3 runs (64 to 128 atoms): 1,094 to 6,949 s each on 32 vCPUs (AMD EPYC, Intel Xeon).", "r²SCAN bands of the doped cell in VASP (128 atoms): 3,770 s on 32 vCPUs (AMD EPYC).", "r²SCAN bands of the undoped cell in VASP (128 atoms): 2,901 s on 32 vCPUs (AMD EPYC).", "r²SCAN bands of the undoped cell with carriers in a uniform background in VASP (128 atoms): 3,116 s on 32 vCPUs (AMD EPYC).", "TASK bands of the doped cell in VASP (128 atoms): 2,431 s on 32 vCPUs (Intel Xeon).", "TASK bands of the undoped cell in VASP (128 atoms): 5,448 s on 32 vCPUs (AMD EPYC).", "TASK bands of the undoped cell with carriers in a uniform background in VASP (128 atoms): 2,562 s on 32 vCPUs (AMD EPYC).", "LAK bands of the doped cell in VASP (128 atoms): 2,130 s on 32 vCPUs (AMD EPYC).", "LAK bands of the undoped cell in VASP (128 atoms): 1,600 s on 32 vCPUs (AMD EPYC).", "LAK bands of the undoped cell with carriers in a uniform background in VASP (128 atoms): 2,181 s on 32 vCPUs (Intel Xeon).", "r²SCAN stress of the doped cell in VASP (128 atoms): 3,589 s on 32 vCPUs (AMD EPYC).", "r²SCAN stress of the undoped cell in VASP (128 atoms): 3,725 s on 32 vCPUs (AMD EPYC)."]}